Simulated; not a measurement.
{"formula": "SrVF6", "space_group": "P-1", "property": "refractive index and optical absorption", "method": {"name": "r²SCAN+U by independent particles, moved to HSE06's gap, without excitons, local fields, phonons or spin–orbit coupling", "program": "dft", "known_error": "We have no test on magnets, and in our tests on 54 other crystals with direct gaps over 1.2 eV, it missed the refractive index measured below the gap by 3% on average."}, "notes": ["The onsets share the error of HSE06's gap. In our tests on 44 magnetic insulators of 3d metals, HSE06 missed the measured gap, mostly an edge of absorption, by 0.7 eV on average, and was usually too wide.", "Coordinates of k are in the reciprocal axes of the conventional cell.", "The remaining notes are on the crystal's structure and ground state.", "In our tests on five chlorides and bromides, the gap in r²SCAN with a U was up to 1.5 eV too narrow. We have tested no fluoride, whose gap may be several eV too narrow.", "r²SCAN+U can choose the wrong magnetic order, or give one to a crystal that really has none.", "A U can give moments to a compound with one d electron that really has none, as it does the metal SrVO₃, and VO₂, whose ions really pair.", "With a U, an order of the d orbitals can distort a crystal far more than it really does."], "caution": "Some of these results are doubtful; see the notes after them.", "values": {"refractive_index_at_long_wavelengths": 1.61, "electronic_permittivity": 2.6, "refractive_index_at_589_nm": 1.63, "refractive_index_at_589_nm_by_polarisation": {"at 35° from b": 1.6, "nearly perpendicular to the ab plane": 1.63, "at 44° from a": 1.67}, "birefringence_at_long_wavelengths": 0.061, "birefringence_at_589_nm": 0.065, "abbe_number": 42, "onset_of_direct_absorption_at_1_per_μm_eV": 3.46, "onset_above_band_gap_eV": 0.16, "onset_of_direct_absorption_at_10_per_μm_eV": 6.08, "direct_absorption_at_589_nm_per_μm": 0, "efficiency_of_an_ideal_solar_cell_0.5_μm_thick_by_direct_absorption_percent": 0.7}, "structure": {"cell": {"a": 4.626, "b": 4.646, "c": 4.819, "alpha": 98.12, "beta": 98.09, "gamma": 98.47}, "sites": [["Sr", "1a", 0, 0, 0], ["V", "1h", 0.5, 0.5, 0.5], ["F", "2i", 0.1886, 0.2582, 0.5767], ["F", "2i", 0.2504, 0.5717, 0.1878], ["F", "2i", 0.4251, 0.8165, 0.747]], "relaxed_in": "r²SCAN+U (U = 1 eV on V)", "starting_structure": "a calculated one, made by putting other elements into a structure from the Materials Project or the Crystallography Open Database and relaxing it with the learned potential PET-OMat"}, "ground_state": {"method": "r²SCAN+U", "program": "dft", "energy_above_hull_meV_per_atom": 0, "magnetic_order": "ferromagnetic", "kind_of_order_is_decided_in_this_method": false}, "notes_on_the_results": {"notes": ["Every transition is moved up by 1.94 eV, which makes the least direct gap 3.37 eV, as in HSE06. The band gap in HSE06 is 3.30 eV, and without phonons nothing is absorbed between the two.", "The transition across r²SCAN+U's least direct gap, at the zone-boundary point k = (0.5, −0.5, 0), is forbidden or nearly so: its Kane energy 2|p|²/m is under 0.01 eV. No transition at that point up to 3.0 eV higher has a mean Kane energy of 1 eV.", "The polarisations' onsets lie close together: their spread, from where one reaches 1 per μm to where all do, is 0.03 eV.", "Up to 10 eV, the mean ε₂, smoothed, has peaks of 0.18 at 3.5 eV, 1.3 at 6.2 eV and 2.3 at 7.0 eV.", "The shift exceeds the gap that it corrects, so the strength of the absorption near the edge is uncertain. Where that absorption is strong, the index is uncertain too, even at long wavelengths. In a magnet one shift for all transitions is crude, and those within an ion's own shell, which colour many such crystals, are missing.", "The remaining notes are on the crystal's structure and ground state.", "The crystal's relaxation moved far from the starting structure.", "The crystal's relaxation began in space group R-3 with 8 atoms in the primitive cell, and didn't keep that symmetry.", "The magnetic order is undecided, since the lowest states are too close to rank with confidence.", "The gap depends on the order: in r²SCAN+U and on the same k-points, another state, with opposed spins and no net moment, has a gap that is 0.11 eV wider."]}, "run_times": {"this_property": ["HSE06 single point with band energies (8 atoms, 75 k-points, bands at 7 k-points, spin-polarised): 31 s on 16 vCPUs (AMD EPYC).", "r²SCAN+U single point with independent-particle optics, 2 runs (8 atoms, 420 k-points, spin-polarised): 37 s (1 k-point for the optics, 21 empty bands) and 1.8 min (33 empty bands) on 16 vCPUs (AMD EPYC).", "Together these used 47 vCPU-minutes."]}}